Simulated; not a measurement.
{"formula": "Zn2SeS", "space_group": "R3m", "property": "core-level shift in X-ray photoemission", "of": {"line": "S 2p", "reference": "2H-TaS₂, in space group 194"}, "method": {"name": "r²SCAN without spin–orbit coupling, with a core electron taken out of one atom in a supercell of 64 atoms, and the valence electrons relaxed (ΔSCF). Our own script subtracts the reference crystal's result", "program": "VASP 6.6.1, with our DFT code and pydefect 0.10.1 for a charged supercell's images", "known_error": "In our tests on 31 lines of mostly covalent crystals with a gap and no oxygen or halogen, it missed the measured shifts by 0.3 eV on average, usually too high, and by about 0.9 in diamond, AlN and ZnS, while in ionic oxides most shifts were about 1 eV too high."}, "notes": ["The hole leaves the supercell charged. The screening part includes a correction of +0.31 eV for its periodic images, with the electrons' permittivity of 5.9 that our DFT code gives in r²SCAN.", "Counted from the valence band's top, as the known error's measurements of such crystals are too, a shift tells as much of that top as of the atom's charge. Counted from the Fermi level, as most spectra are, the line would lie higher by up to that top's real distance from the conduction band. The top is r²SCAN's, whose error differs between kinds of state, so a small shift between two crystals with unlike tops may be the functional's.", "A positive shift is a higher binding energy than the reference's. The initial-state part is from the level's depth in the ground state, and the screening part is positive where the hole is screened less well than in the reference. Satellites, vibrations and surfaces are left out.", "The level's depth is from the crystal's own cell, and the screening part from two runs of the supercell with the same settings, with the hole and without. There the hole's atom is a species of its own, and the others may have softer PAW files.", "The reference was calculated at its measured structure.", "The remaining notes are on the crystal's structure and ground state.", "The gap in r²SCAN is typically 20 to 30% too narrow, by our tests."], "values": {"binding_energy_from_the_valence_band_top_eV": 161.36, "binding_energy_shift_eV": 0.55, "initial_state_part_eV": -0.14, "screening_part_eV": 0.68, "counted_from": "the valence band's top", "reference_counted_from": "the Fermi level"}, "structure": {"cell": {"a": 3.908, "c": 19.163}, "sites": [["Zn", "3a", 0, 0, 0], ["Zn", "3a", 0, 0, 0.4926], ["Se", "3a", 0, 0, 0.6207], ["S", "3a", 0, 0, 0.1216]], "relaxed_in": "r²SCAN", "starting_structure": "a calculated one from the Materials Project"}, "ground_state": {"method": "r²SCAN", "program": "our DFT code", "energy_above_hull_meV_per_atom": 13, "magnetic_order": "none"}, "run_times": {"this_property": ["Our DFT code, r²SCAN DFPT permittivity and Born charges with their ground state (4 atoms, 256 k-points, further k-points of its own for the field's response): 33 s on 4 vCPUs (AMD EPYC).", "pydefect, image-charge correction: 2 s on 4 vCPUs (AMD EPYC).", "Its runs, timed or not, include those on its reference."]}}